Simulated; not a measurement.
{"formula": "Zr", "space_group": "P6_3/mmc", "property": "orbital make-up of the electronic states", "method": {"name": "r²SCAN, with Löwdin's projections of the states", "program": "our DFT code", "known_error": "In our tests on 61 crystals, our DFT code and VASP agreed within 0.05 eV on a centre and 1 point on a share nine times in ten, but another choice of orbitals often changes a share by 10 to 60% of itself, and typically moves a centre by 0.1 eV, or by 0.3 for an early metal's d and 0.7 for a metal's p."}, "notes": ["Our DFT code projects the states on free atoms' orbitals, made orthogonal by Löwdin's method, and our own script averages over energy, so counts and shares are approximate.", "A shell's centre is the mean energy of the middle 80% of its filled states, over all its element's atoms, and its marks are the means around their 10% and 90% points. Its count includes its share of the bonds, so a formally empty shell has one too.", "Energies are from the Fermi level, and states are counted down to −17 eV. A shell may have gaps between its marks, so its centre is a mean and needn't be a level. Weight in a distant band can pull a mark far out, and the centre too.", "Densities of states are of both spins, and are converged to about 5%, except beside narrow peaks and in dips. Those at the Fermi level are averaged over about 0.1 eV, so beside a steep edge they take in its tail.", "The rest of the states lies in shells that aren't named, such as most elements' outer s, or in no orbital, as between the atoms. Most metals' empty p shells aren't projected on, so their neighbours' counts and shares take in part of that weight.", "The remaining notes are on the crystal's structure and ground state.", "A crystal with this formula and space group has been made, but this one began from another, predicted structure, and needn't have the same arrangement of atoms."], "structure": {"cell": {"a": 3.243, "c": 10.363}, "sites": [["Zr", "2a", 0, 0, 0], ["Zr", "2c", "1/3", "2/3", 0.25]], "relaxed_in": "r²SCAN", "starting_structure": "a calculated one from the Alexandria database"}, "values": {"filled_shells": {"Zr 4d": {"electrons_per_atom": 3.1, "centre_eV": -1.45, "lower_mark_eV": -2.7, "upper_mark_eV": -0.3}}, "states_at_the_fermi_level_per_eV_per_atom": 1.46, "mean_states_per_eV_per_atom_in_ranges_from_the_fermi_level": {"−1.5 to 0 eV": 1.19, "−0.3 to 0 eV": 1.21, "0 to 0.3 eV": 1.55, "0 to 1.5 eV": 1.45}, "shares_at_the_fermi_level_percent": {"Zr 4d": 87, "the rest": 13}, "states_at_the_fermi_level_per_eV_per_atom_of_its_element": {"Zr 4d": 1.27}}, "ground_state": {"method": "r²SCAN", "program": "our DFT code", "energy_above_hull_meV_per_atom": 68, "magnetic_order": "none"}, "notes_on_the_results": {"notes": ["Within 1.5 eV of the Fermi level the density of states, per eV and atom and averaged over about 0.1 eV, is highest (1.95) at +1.35 eV. Within 1.5 eV of the Fermi level it is lowest (1.03) at +0.95 eV.", "The remaining notes are on the crystal's structure and ground state.", "Another structure of this formula, a measured one (COD 9008523) in space group P6_3/mmc too but with its atoms arranged differently, lies 56 meV per atom below the crystal."]}, "run_times": {"this_property": ["Our DFT code, r²SCAN single point with density of states (4 atoms, 676 k-points, 3,703-point k-mesh for the density of states): 12 s on 4 vCPUs (AMD EPYC)."]}}